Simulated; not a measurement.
{"material": "Al0.75Sc0.25N with Ti on 8.33% of the cation sites and C on 8.33% of the anion sites, stress-free", "wanted": "its permittivity, stiffness and piezoelectric constants", "series": ["Wurtzites with 4 Ti on cation sites and 4 C on anion sites, in a cell of 48 formula units, stress-free: the host changes", "Al0.75Sc0.25N with 4 X on cation sites and 4 C on anion sites, in a cell of 48 formula units, stress-free: the element X changes", "Al0.75Sc0.25N with n Ti on cation sites and n C on anion sites, in a cell of 48 formula units, stress-free: the number n changes"], "method": "Plane-wave PAW DFT in our DFT code, at 0 K, in a neutral periodic cell of 48 formula units, Al32Sc12Ti4C4N44, with a smooth cutoff centred at 570 eV (510 in HSE06). Structures were searched with the learned potential PET-MAD, and relaxed on the forces of r²SCAN+rVV10. The cations are in one fixed quasi-random arrangement. Vacancies and guest anions are on the lowest sites that a search of the stress-free phase found. The cell's a and c are relaxed, and it keeps its hexagonal shape. Values in r²SCAN, PBEsol, LDA and HSE06 are each relaxed again in that functional, on its own lattice. Gaps are between the last filled and the first empty level on four k-points that include Γ, after a search for lower electronic states. Optical permittivities and Born charges are by perturbation theory, on k-points that our DFT code refines. The ions' harmonic response, the stiffness and the Berry phases are by finite differences on the k-point (¼, ¼, ¼), and in HSE06 on those four points.", "definitions": "Permittivities are relative and at fixed strain, stiffnesses are at fixed field, and piezoelectric constants are the proper ones. All are those of one domain, with no part from moving walls, hopping defects or a change of phase. Axis 3 is c, from a cation to the anion that it bonds along c, and the tensors are averaged about it. d33f = e33/C33 and e31f = e31 − e33·C13/C33 are a clamped film's, kt² = e33²/(e33² + ε₀·ε33·C33), and the sound speed is the longitudinal one at open circuit. The effective polar frequency is that at which one vibration with all the Born charges' strength would give the ions' part of the permittivity. The shifts are means along axis 3, for a field or a strain along it, and linearity is tested only there. Coordinations are Hoppe's effective ones.", "known_errors": ["Mean errors of r²SCAN+rVV10 against measurements at room temperature, with marks that were set beforehand: undoped wurtzites' stiffness, 5% on 15 values (mark 10%); undoped wurtzites' piezoelectric constants, 17% on 6 values (mark 20%); undoped wurtzites' static permittivity, 8% on 5 values (mark 15%); AlScN's stiffness, 5% on 14 values (mark 10%) and 8% on 6 changes with doping (mark 50%); AlScN's piezoelectric constants e, 10% on 11 values (mark 20%) and 22% on 2 changes with doping (mark 50%); AlScN's piezoelectric constants d, 13% on 7 values (mark 30%); d33 in wurtzite alloys other than AlScN, 57% on 4 values (mark 30%), which misses; their gain in d33, 37% on 6 changes with doping (mark 50%); AlN alloys' coupling, 36% on 7 values (mark 30%) and 65% on 2 changes with doping (mark 50%), which misses; AlN alloys' sound speed, 6% on 5 values (mark 7%) and 20% on 3 changes with doping (mark 50%); AlN alloys' static permittivity, 19% on 8 values (mark 20%); wurtzites' optical permittivity, 12% on 11 values (mark 10%) and 37% on 5 changes with doping (mark 50%), which misses.", "For AlN and its alloys alone, the sizes were off by these amounts: static permittivity −35 to +15% (9 values); constants e −13 to +24% (14 values); constants d −22 to +28% (9 values); coupling −4 to +94% (7 values); stiffness −16 to +14% (19 values); optical permittivity −6 to −3% (3 values).", "Most alloys' measured values are films' or resonators', and laboratories differ by up to about half, so that error may not all be the method's. Strained films, GaN's piezoelectric constants and hosts other than AlN, GaN and ZnO weren't checked against measurements.", "Against denser k-meshes, in three alloys, the semilocal permittivities, stiffnesses and e33 moved by 0.2% at most, and the shears' e by under 2%.", "In 8 polar cells VASP, along our DFT code's patterns of shifts, differed on average by 12.6% in the ions' part of ε33, 1.2% in e33 and 0.3% in C33.", "In 12 nitride alloys, the standard deviation between two or three quasi-random arrangements was 0 to 8% in e33, 1 to 12% in d33f and 0 to 5% in ε33."], "phases": {"wurtzite": {"static_permittivity_33": {"r²SCAN+rVV10": 14.6, "r²SCAN": 14.62, "PBEsol": 15.88, "LDA": 15.63, "HSE06": 14.44}, "static_permittivity_11": {"r²SCAN+rVV10": 10.1, "r²SCAN": 10.14, "PBEsol": 10.74, "LDA": 10.55, "HSE06": 9.9}, "optical_permittivity_33": {"r²SCAN+rVV10": 5.8, "r²SCAN": 5.77, "PBEsol": 6.4, "LDA": 6.35, "HSE06": 5.47}, "optical_permittivity_11": {"r²SCAN+rVV10": 5.37, "r²SCAN": 5.35, "PBEsol": 5.86, "LDA": 5.82, "HSE06": 5.09}, "e33_C_per_m2": {"r²SCAN+rVV10": 2.59, "r²SCAN": 2.51, "PBEsol": 2.81, "LDA": 2.94, "HSE06": 2.61}, "e31_C_per_m2": {"r²SCAN+rVV10": -0.71, "r²SCAN": -0.68, "PBEsol": -0.75, "LDA": -0.79, "HSE06": -0.69}, "e15_C_per_m2": {"r²SCAN+rVV10": -0.2, "r²SCAN": -0.19, "PBEsol": -0.21, "LDA": -0.22, "HSE06": -0.19}, "d33_pm_per_V": {"r²SCAN+rVV10": 20.5, "r²SCAN": 19.2, "PBEsol": 27.7, "LDA": 29.2, "HSE06": 20.7}, "d31_pm_per_V": {"r²SCAN+rVV10": -7.2, "r²SCAN": -6.8, "PBEsol": -9.7, "LDA": -10.2, "HSE06": -7.2}, "d15_pm_per_V": {"r²SCAN+rVV10": -1.9, "r²SCAN": -1.8, "PBEsol": -2.1, "LDA": -2.1, "HSE06": -1.7}, "d33f_pm_per_V": {"r²SCAN+rVV10": 11.81, "r²SCAN": 11.32, "PBEsol": 14.55, "LDA": 14.87, "HSE06": 11.93}, "e31f_C_per_m2": {"r²SCAN+rVV10": -2.27, "r²SCAN": -2.14, "PBEsol": -2.66, "LDA": -2.87, "HSE06": -2.27}, "thickness_coupling_kt2_percent": {"r²SCAN+rVV10": 19.2, "r²SCAN": 18.0, "PBEsol": 22.5, "LDA": 24.0, "HSE06": 19.6}, "C33_GPa": {"r²SCAN+rVV10": 220, "r²SCAN": 222, "PBEsol": 193, "LDA": 198, "HSE06": 218}, "C11_GPa": {"r²SCAN+rVV10": 318, "r²SCAN": 317, "PBEsol": 300, "LDA": 315, "HSE06": 321}, "C12_GPa": {"r²SCAN+rVV10": 155, "r²SCAN": 151, "PBEsol": 154, "LDA": 164, "HSE06": 154}, "C13_GPa": {"r²SCAN+rVV10": 132, "r²SCAN": 129, "PBEsol": 131, "LDA": 140, "HSE06": 132}, "C44_GPa": {"r²SCAN+rVV10": 108, "r²SCAN": 107, "PBEsol": 101, "LDA": 106, "HSE06": 110}, "sound_speed_along_c_km_per_s": {"r²SCAN+rVV10": 8.91, "r²SCAN": 8.92, "PBEsol": 8.53, "LDA": 8.61, "HSE06": 8.91}, "gap_eV": {"r²SCAN+rVV10": 2.69, "r²SCAN": 2.7, "PBEsol": 2.36, "LDA": 2.35, "HSE06": 3.48}, "lattice_constants_A": {"r²SCAN+rVV10": [3.262, 4.96], "r²SCAN": [3.264, 4.977], "PBEsol": [3.27, 4.933], "LDA": [3.246, 4.881], "HSE06": [3.262, 4.957]}, "what_explains_them_in_r²SCAN+rVV10": {"c_over_a": 1.521, "mean_u": 0.3974, "least_and_most_buckling_of_a_column_A": [0.3, 0.61], "volume_per_cation_site_A3": 22.85, "density_g_per_cm3": 3.42, "by_element": {"Al": {"coordination": 4.0, "bond_A": 1.911, "bader_charge_e": 2.49, "born_charge_11_33_e": [2.65, 2.79], "shift_against_N_pm_per_MV_per_cm": 0.27, "shift_against_N_pm_per_percent_of_strain": 1.1}, "Ti": {"coordination": 4.0, "bond_A": 1.956, "bader_charge_e": 1.94, "born_charge_11_33_e": [3.18, 3.64], "shift_against_N_pm_per_MV_per_cm": 0.26, "shift_against_N_pm_per_percent_of_strain": 1.41}, "Sc": {"coordination": 4.1, "bond_A": 2.09, "bader_charge_e": 1.89, "born_charge_11_33_e": [3.1, 3.43], "shift_against_N_pm_per_MV_per_cm": 0.52, "shift_against_N_pm_per_percent_of_strain": 2.25}, "N": {"coordination": 3.8, "bond_A": 1.941, "bader_charge_e": -2.27, "born_charge_11_33_e": [-2.81, -2.97]}, "C": {"coordination": 4.0, "bond_A": 1.992, "bader_charge_e": -2.5, "born_charge_11_33_e": [-2.75, -3.59], "shift_against_N_pm_per_MV_per_cm": -0.15, "shift_against_N_pm_per_percent_of_strain": -0.49}}, "largest_shear_stress_that_the_held_shape_leaves_GPa": 0.4, "vacancies'_and_guest_anions'_sites": [{"what": "C", "bonded_sites": ["Al", "Al", "Al", "Ti"], "nearest_dopant_A": 1.9}, {"what": "C", "bonded_sites": ["Al", "Al", "Ti", "Ti"], "nearest_dopant_A": 2.0}, {"what": "C", "bonded_sites": ["Al", "Al", "Al", "Sc"], "nearest_dopant_A": 3.8}, {"what": "C", "bonded_sites": ["Al", "Al", "Ti", "Ti"], "nearest_dopant_A": 1.9}], "effective_polar_frequency_11_33_per_cm": [617, 486], "ions'_part_of_the_permittivity_33": {"linear": 8.81, "between fields of ±1 MV/cm": 8.78}, "with_the_ions_clamped": {"e33_C_per_m2": -0.55, "C33_GPa": 369}, "ions'_part_of_e33_C_per_m2": {"linear": 3.14, "between strains of ±0.5%": 3.15}}}}, "changes": {"from": "AlN with Sc on 25% of the cation sites, stress-free", "the wurtzite phase's static permittivity along c": {"r²SCAN+rVV10": 2.63, "r²SCAN": 2.64, "PBEsol": 3.08, "LDA": 3.05, "HSE06": 2.58, "methods_agree_on_the_sign": "yes"}, "the wurtzite phase's e33, in C/m²": {"r²SCAN+rVV10": 0.34, "r²SCAN": 0.34, "PBEsol": 0.45, "LDA": 0.45, "HSE06": 0.34, "methods_agree_on_the_sign": "yes"}, "the wurtzite phase's d33 with its plane clamped, in pm/V": {"r²SCAN+rVV10": 2.75, "r²SCAN": 2.66, "PBEsol": 4.0, "LDA": 4.03, "HSE06": 2.73, "methods_agree_on_the_sign": "yes"}, "the wurtzite phase's thickness coupling kt², in %": {"r²SCAN+rVV10": 3.1, "r²SCAN": 3.0, "PBEsol": 4.5, "LDA": 4.5, "HSE06": 3.0, "methods_agree_on_the_sign": "yes"}, "the wurtzite phase's C33, in GPa": {"r²SCAN+rVV10": -28, "r²SCAN": -29, "PBEsol": -31, "LDA": -32, "HSE06": -28, "methods_agree_on_the_sign": "yes"}}, "r²SCAN+rVV10_structure_of_the_wurtzite_phase": {"cell_A": [[9.785, 0.0, 0.0], [0.0, 11.298, 0.0], [0.0, 0.0, 9.92]], "fractional_positions": {"Al": "0.9996 0.0031 0.0034; 0.1610 0.2498 0.0054; 0.9990 0.1610 0.2538; 0.1609 0.4096 0.2514; 0.9931 0.0001 0.5043; 0.1529 0.2484 0.5006; 0.9937 0.1631 0.7547; 0.0016 0.5015 0.9923; 0.1563 0.9225 0.2591; 0.9931 0.4940 0.5008; 0.1571 0.7559 0.5096; 0.9907 0.6710 0.7491; 0.1598 0.9227 0.7496; 0.3312 0.1745 0.2634; 0.5044 0.4084 0.2644; 0.5107 0.2461 0.5017; 0.3331 0.5005 0.0168; 0.4991 0.7517 0.9978; 0.5085 0.9221 0.2593; 0.5114 0.7530 0.5082; 0.5038 0.9141 0.7482; 0.8360 0.2397 0.0036; 0.6697 0.1593 0.2593; 0.6743 0.9973 0.5069; 0.8334 0.2456 0.5015; 0.6746 0.1602 0.7501; 0.8395 0.7533 0.0004; 0.8365 0.9214 0.2569; 0.6777 0.5023 0.5047; 0.8335 0.7517 0.5029; 0.6765 0.6764 0.7542; 0.8396 0.9164 0.7508", "Ti": "0.1622 0.4125 0.7517; 0.0025 0.6694 0.2482; 0.8339 0.4123 0.7518; 0.6614 0.5043 0.9936", "Sc": "0.1614 0.7534 0.9830; 0.3307 0.0024 0.0077; 0.5040 0.2541 0.0010; 0.3340 0.9949 0.4838; 0.3303 0.1633 0.7364; 0.5030 0.4171 0.7299; 0.3318 0.6811 0.2513; 0.3242 0.4962 0.4700; 0.3337 0.6690 0.7333; 0.6721 0.9926 0.9941; 0.8365 0.4093 0.2351; 0.6661 0.6714 0.2437", "N": "0.9987 0.0018 0.1960; 0.1615 0.2444 0.1980; 0.9954 0.1614 0.4451; 0.1411 0.4030 0.4411; 0.9971 0.0035 0.6947; 0.1461 0.2487 0.6921; 0.0000 0.1654 0.9466; 0.1691 0.4161 0.9506; 0.0125 0.5043 0.1857; 0.1553 0.7667 0.1940; 0.1471 0.9147 0.4480; 0.1496 0.7605 0.7071; 0.9855 0.6615 0.9421; 0.1561 0.9305 0.9391; 0.3325 0.0046 0.2293; 0.5046 0.2436 0.2146; 0.3310 0.1831 0.4588; 0.5208 0.4105 0.4616; 0.3336 0.9838 0.6966; 0.5170 0.2388 0.6940; 0.3230 0.1760 0.9472; 0.4946 0.4300 0.9421; 0.5021 0.7704 0.1870; 0.3347 0.6881 0.4702; 0.5212 0.9111 0.4483; 0.3188 0.4913 0.6848; 0.5193 0.7546 0.6974; 0.3432 0.6602 0.9533; 0.4957 0.9075 0.9369; 0.6700 0.9996 0.2049; 0.8335 0.2296 0.1953; 0.6712 0.1602 0.4509; 0.8299 0.4100 0.4528; 0.6720 0.9966 0.7019; 0.8339 0.2415 0.6937; 0.6779 0.1660 0.9391; 0.6542 0.4931 0.1870; 0.8425 0.7624 0.1919; 0.6684 0.6650 0.4530; 0.8337 0.9168 0.4486; 0.6812 0.5145 0.7010; 0.8335 0.7566 0.6957; 0.6705 0.6766 0.9521; 0.8517 0.9105 0.9409", "C": "0.9990 0.6630 0.4445; 0.9983 0.5008 0.7044; 0.3349 0.4913 0.2213; 0.8300 0.4110 0.9560"}}, "run_times": ["one phase's search with PET-MAD, and its r²SCAN+rVV10 relaxations in our DFT code, 2 runs (96 atoms): 676 to 3,261 s each on 8 vCPUs (AMD EPYC, Intel Xeon).", "r²SCAN+rVV10 relaxations and responses to fields and strains, for 1 phase, in our DFT code (96 atoms): 974 s on 16 vCPUs (AMD EPYC 9755).", "the phases relaxed again in r²SCAN, in our DFT code, with steps from PET-MAD (96 atoms): 112 s on 8 vCPUs (Intel Xeon).", "r²SCAN relaxations and responses to fields and strains, for 1 phase, in our DFT code (96 atoms): 1,471 s on 16 vCPUs (Intel Xeon).", "the phases relaxed again in PBEsol, in our DFT code, with steps from PET-MAD (96 atoms): 71 s on 8 vCPUs (Intel Xeon).", "PBEsol relaxations and responses to fields and strains, for 1 phase, in our DFT code (96 atoms): 761 s on 16 vCPUs (Intel Xeon).", "the phases relaxed again in LDA, in our DFT code, with steps from PET-MAD (96 atoms): 41 s on 8 vCPUs (AMD EPYC).", "LDA relaxations and responses to fields and strains, for 1 phase, in our DFT code (96 atoms): 748 s on 16 vCPUs (Intel Xeon Platinum 8259CL).", "HSE06 relaxations and responses to fields and strains, for 1 phase, in our DFT code (96 atoms): 143 s on one H100."]}